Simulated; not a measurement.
{"fragment": "P2", "formula": "P2", "face": "NiAl(110)", "about": "Part of a survey of atoms and small clusters of C, B, Si and P, some with N or O, which a precursor or co-reactant might leave in the thermal atomic layer deposition of NiAl on itself. The slab was cut from the crystal at rev-vdW-DF2's lattice (a = 2.881 Å), and is 6.2 Å thick, with its lowest 50% of atoms held and Al and Ni outermost. In rev-vdW-DF2 it had the lowest surface energy of 8 endings of 5 low-index faces that aren't polar, each in its smallest cell, at chemical potentials midway between those of the film's equilibria with its two neighbouring solids. In rev-vdW-DF2's tests of this slab with Cl, CO and an adatom, a finer k-mesh than the energies' moved an energy of adsorption by up to 0.02 eV (1.2%), a wider cell (where the site was the same) by 0.01 eV (1.1%), and more held layers by 0.04 eV (2.9%), where the percentages are of those energies' mean size.", "method": "Plane-wave PAW DFT. rev-vdW-DF2 made the structures and vibrations, from starts that learned potentials proposed, and r²SCAN+rVV10, optB88-vdW and RPBE are single points on those structures. optB88-vdW is close kin to rev-vdW-DF2, so their agreement shows little, and RPBE has no dispersion, so it binds large fragments too weakly. A star marks what is adsorbed. Each fragment is alone in its cell on a clean face, where a film that grows is crowded and rough. Energies are electronic, with no zero-point energy unless they say so. The slab is Al32Ni32, with its lowest 32 atoms held, in a cell of 0.94 nm² by 20 Å, with a dipole correction. Its k-mesh is 2×2 shifted for structures and 3×3 for energies, which are extrapolated from a Gaussian smearing of 0.2 eV. Each energy had a search for lower electronic states. rev-vdW-DF2's also tested for a magnet, and the other methods have spin only where it found one. Free molecules and solids were relaxed in rev-vdW-DF2 too, in cells and meshes of their own, and each method has one cutoff for them and the slab. Atoms count as bonded within 1.22 times the sum of their covalent radii plus 0.1 Å, and hollows of different stacking aren't told apart. Wavenumbers are with the slab held still, so by the reduced mass the stretch of a bond to one of its atoms is too low, by up to about half where that atom is much the lighter.", "search": "The learned potential PET-MAD relaxed 40 starts, which were made by docking it at random sites. It then tried 16 changes to the lowest. Another learned potential relaxed 48 more starts. DFT relaxed 4 of the proposed structures.", "known_errors": ["Against 9 binding energies of H, O and small molecules on Ru, Rh and Ir, derived from measurements, the mean absolute error was 0.33 eV (29% of the mean size) in rev-vdW-DF2, 0.49 (43%) in r²SCAN+rVV10, 0.33 (29%) in optB88-vdW and 0.29 (25%) in RPBE. In rev-vdW-DF2, all of them were too strong. RPBE's error is mostly that of NH₃ and two alkanes, which it binds too weakly or not at all. In rev-vdW-DF2, 7 differences between them of over 0.2 eV (0.61 on average) were 25% off, and 100% had the right sign. So rev-vdW-DF2 missed our pass mark (0.2 eV and 25%, with differences under 50% off and 85% right in sign). Trends between faces are barely tested. No measured case had a halogen, a precursor or a large ligand, or was on Mo or a compound.", "No measured case had B, Si, P, a bare cluster or a C–C scission, and the error in an energy of formation grows with each atom.", "A random 75 early fragments were searched again, about three times as hard and from another seed. In rev-vdW-DF2 that found a state over 0.1 eV lower (3% of a mean formation energy) in 6 of them, by at most 0.8 eV. The larger ones among them had had about 50 to 65 starts on PET-MAD, where later ones have 112."], "first_starts_that_became_something_else_on_PET-MAD": {"2 P*": 2}, "formation_energy_eV": {"reaction": "2 PH3(g) → P2* + 3 H2(g)", "rev-vdW-DF2": -1.58, "r²SCAN+rVV10": -1.71, "optB88-vdW": -1.47, "RPBE": -0.9, "range": "0.81 eV, 57% of their mean size (0.24 eV without RPBE)", "signs": "agree"}, "formation_energy_per_atom_eV": {"rev-vdW-DF2": -0.79, "r²SCAN+rVV10": -0.86, "optB88-vdW": -0.74, "RPBE": -0.45}, "in_rev-vdW-DF2": {"bonded": "P to 2 Al and 1 Ni; P to 2 Al and 2 Ni", "bonds_to_the_slab_Å": {"P1–Ni(s)": [2.35], "P1–Al(s)": [2.46, 2.49], "P2–Ni(s)": [2.21, 2.35], "P2–Al(s)": [2.5, 2.66]}, "own_bonds_Å": {"P1–P2": 2.21}, "bader_charge_e": -1.4, "bader_charges_e": {"P1": -0.79, "P2": -0.61}, "work_function_eV": {"clean": 4.89, "with_it": 4.98}, "d_band_centre_of_the_bonded_atoms_when_clean_eV": -1.53, "largest_move_of_a_slab_atom_Å": 0.27, "wavenumbers_cm-1": "124 150 201 237 260 387", "poses_and_their_eV_above_it_on_the_structures_mesh": [["P to 2 Al and 1 Ni; P to 2 Al and 2 Ni", 0.0], ["P to 1 Al and 2 Ni; P to 2 Al and 1 Ni", 0.19], ["P to 2 Al and 1 Ni (×2)", 0.2]], "structure_Å": "P1 0.00 0.00 1.82; P2 -0.30 2.17 1.52; Al(s) -0.31 -1.60 -0.06; Al(s) 1.46 0.85 0.03; Ni(s) -1.30 0.70 -0.02; Al(s) -2.00 3.18 0.00; Ni(s) 0.70 3.29 -0.10"}, "doubts": ["Some of these results are doubtful; see the notes after them."], "notes_on_the_results": {"doubts": ["In DFT 1 of its 4 starts didn't stay whole, and the lowest of those became 2 P*, so this minimum may be a high and short-lived one, whose energy is no guide to how strongly the face binds it."]}, "run_times": ["a search for a fragment's poses with the learned potential PET-MAD (66 atoms): 135 s on 16 vCPUs (AMD EPYC).", "relaxations with a learned potential, and not DFT (66 atoms): 6 s on one shared H100.", "rev-vdW-DF2 relaxation of a slab, 5 runs (64 to 66 atoms): 21 to 62 s each on 16 vCPUs (AMD EPYC, Intel Xeon).", "rev-vdW-DF2 single point on a slab, with a search for lower electronic states, 3 runs (64 to 66 atoms): 11 to 181 s each on 16 vCPUs (AMD EPYC, Intel Xeon).", "r²SCAN+rVV10 single point on a slab, with a search for lower electronic states, 2 runs (64 to 66 atoms): 55 to 128 s each on 16 vCPUs (AMD EPYC).", "optB88-vdW single point on a slab, with a search for lower electronic states, 2 runs (64 to 66 atoms): 19 to 41 s each on 16 vCPUs (AMD EPYC, Intel Xeon).", "RPBE single point on a slab, with a search for lower electronic states, 2 runs (64 to 66 atoms): 16 to 24 s each on 16 vCPUs (AMD EPYC, Intel Xeon).", "rev-vdW-DF2 force constants of an adsorbate by finite differences in the DFT code (66 atoms): 296 s on 16 vCPUs (Intel Xeon)."]}